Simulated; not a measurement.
{"formula": "RbTcHCl6", "space_group": "P1", "property": "magnetic ordering temperature, exchange couplings and magnons", "method": {"name": "r²SCAN+rVV10 fit to collinear orders' energies, with a classical Monte Carlo", "program": "The DFT code and UppASD 6.0.2", "known_error": "On insulators in our tests, it came within a quarter of the measured ordering temperature for 8 of 17, and was mostly too high."}, "notes": ["The couplings are from the energies of collinear orders, with the relaxed crystal held. 26 runs were made, in cells of up to 36 atoms. The k-meshes have 12 to 32 points.", "The magnons are from linear spin-wave theory without anisotropy.", "The Curie–Weiss temperature is much rougher than an ordering temperature, and can have the wrong sign where couplings compete.", "A coupling's neighbours are the number of such pairs that an atom of its first site has, on average.", "With the same couplings, quantum spins S would have mean-field and Curie–Weiss temperatures (S + 1)/S times as large as these classical ones.", "The remaining notes are on the crystal's structure and ground state.", "Without a U, the gap in r²SCAN+rVV10 of a compound with moments on an open d shell can be several times too narrow.", "r²SCAN+rVV10 can choose the wrong magnetic order, or give one to a crystal that really has none."], "structure": {"cell": {"a": 6.049, "b": 5.974, "c": 6.274, "alpha": 77.72, "beta": 77.02, "gamma": 93.93}, "sites": [["Rb", "1a", 0, 0, 0], ["Tc", "1a", 0.4894, 0.4922, 0.4995], ["H", "1a", 0.9818, 0.5163, 0.5091], ["Cl", "1a", 0.1544, 0.308, 0.4462], ["Cl", "1a", 0.2772, 0.5628, 0.8337], ["Cl", "1a", 0.4267, 0.8457, 0.2938], ["Cl", "1a", 0.5669, 0.146, 0.7077], ["Cl", "1a", 0.7157, 0.4301, 0.1684], ["Cl", "1a", 0.8368, 0.6878, 0.5585]], "relaxed_in": "r²SCAN+rVV10", "starting_structure": "a calculated one from the Alexandria database"}, "values": {"neel_temperature_K": 23, "mean_field_temperature_K": 33, "curie_weiss_temperature_K": -35, "model_keeps_the_order": true, "magnon_bandwidth_meV": 5.8, "fastest_magnon_speed_km_per_s": 3.6, "slowest_magnon_speed_km_per_s": 2.4, "mean_spins_with_what_they_induce_μB": {"Tc": 3.0}, "chief_couplings": [{"pair": "Tc–Tc", "distance_Å": 5.97, "neighbours": 2, "spins": "opposed", "J_meV": -1.19}, {"pair": "Tc–Tc", "distance_Å": 6.05, "neighbours": 2, "spins": "opposed", "J_meV": -1.87}, {"pair": "Tc–Tc", "distance_Å": 6.27, "neighbours": 2, "spins": "opposed", "J_meV": -1.3}, {"pair": "Tc–Tc", "distance_Å": 7.68, "neighbours": 4, "spins": "parallel", "J_meV": -0.03}, {"pair": "Tc–Tc", "distance_Å": 8.58, "neighbours": 2, "spins": "opposed", "J_meV": -0.03}, {"pair": "Tc–Tc", "distance_Å": 8.79, "neighbours": 2, "spins": "parallel", "J_meV": -0.1}]}, "ground_state": {"method": "r²SCAN+rVV10", "program": "dft", "energy_above_hull_meV_per_atom": 40, "magnetic_order": "antiferromagnetic"}, "notes_on_the_results": {"notes": ["They are fitted to E = −Σ J e·e over pairs of unit vectors, so a positive J favours parallel spins. There are 8 couplings, out to 8.8 Å, which take in those of longer bonds. Of the couplings, 1 is too small to tell from none, and taken as none. The fit misses the energies by 0.02 meV per spin, where those energies span 8.8 meV per spin.", "All of one atom's couplings add up to: Tc +8.46 meV. In such a sum each counts as positive where it favours this order. In the model, parallel spins lie 8.8 meV per spin above this order, with the structure held.", "In the model this order is stable against every small turn, so no spiral, canting or other order lies lower."]}, "run_times": {"this_property": ["r²SCAN+rVV10 single point, 26 runs (spin-polarised): from 7 s (18 atoms, 3×3×3 k-mesh) to 32 s (36 atoms, 18 k-points) on 16 vCPUs, summing to 8.6 min.", "UppASD, classical Heisenberg Monte Carlo temperature scan with the model's ground state and spin waves (2 spins and 14 couplings per cell, supercells of some thousands of spins): 26 s on 16 vCPUs (AMD EPYC).", "Together these used 2.4 vCPU-hours."]}}